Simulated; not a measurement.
{"formula": "InS", "space_group": "R3m", "property": "point defect", "of": {"defect": "In vacancy", "site": ["In", "3a", 0, 0, 0]}, "method": {"name": "HSE06 supercell at one k-point, with the atoms held where r²SCAN+rVV10 left them after a search in PBEsol, and corrected for its size", "program": "VASP 6.6.1, with our DFT code for the band gap and the permittivities, and pydefect 0.10.1 for the correction"}, "notes": ["Charges from +3 to −3 were calculated, in a supercell of 48 atoms whose images lie 11.4 Å apart. There, at one mean-value k-point, away from Γ, VASP relaxed 23 defect structures with PBEsol, and then, with r²SCAN+rVV10, the best at each charge that the defect held. A relaxation stops, often at its first step in the second functional, once it is predicted to gain under 4 meV more in the first or 8 meV in the second, and that gain is counted. One that runs out of steps may have up to 50 meV left. The size correction (after Kumagai and Oba) uses a static permittivity of 6.7 to 9.8 by axis. Of two sites it is on the one that is lowest at a charge of +1, by 0.47 eV in PBEsol. Its other charges were started only there, and on another site its levels may differ.", "Only the nearest neighbours are listed, so longer bonds may be left out.", "The remaining notes are on the crystal's structure and ground state.", "The gap in r²SCAN+rVV10 is typically 20 to 30% too narrow, by our tests."], "caution": "Some of these results are doubtful; see the notes after them.", "structure": {"cell": {"a": 3.869, "c": 24.354}, "sites": [["In", "3a", 0, 0, 0], ["In", "3a", 0, 0, 0.1146], ["S", "3a", 0, 0, 0.2853], ["S", "3a", 0, 0, 0.4959]], "relaxed_in": "r²SCAN+rVV10", "starting_structure": "a calculated one from the Open Quantum Materials Database"}, "values": {"host_band_gap_eV": 1.66, "stable_charges": [1, -1], "further_charges_may_be_stable": true, "transition_levels": [{"charges": "+1/-1", "above_valence_band_eV": 0.15, "below_conduction_band_eV": 1.5}]}, "ground_state": {"method": "r²SCAN+rVV10", "program": "our DFT code", "energy_above_hull_meV_per_atom": 14, "magnetic_order": "none"}, "notes_on_the_results": {"notes": ["VASP then ran HSE06 on five of the defect's structures and on the perfect cell, with the atoms held. Those are the states that were stable in r²SCAN or might become so, and the hybrid hasn't tested any other charge. The valence-band top is the perfect cell's highest level, moved by r²SCAN's step from its k-point to the true top, and the gap of 1.7 eV is HSE06's by our DFT code.", "As the Fermi level rises through the gap, the defect's charge seems to go from +1 to −1. (+1/−1) lies 0.15 eV above the valence-band top and 1.50 eV below the conduction-band bottom. It takes more than one electron at once, but there the charge 0 lies 0.09 eV higher by a hydrogen-like estimate, so near that a negative U isn't shown.", "Counting from the valence-band top, the study from r²SCAN+rVV10's energies, in the same gap, has (0/−1) shallow, about 0.068 eV from the valence-band top by a hydrogen-like model.", "At a charge of +1, one S atom nearby moves 2.3 Å, into the empty site, and then has 1 S at 2.09 Å. At a charge of −1, one In atom nearby moves 1.4 Å, to lie between two empty sites, and then has 6 S at 2.76 to 2.80 Å.", "In HSE06 some of the charge is in a band at a charge of 0, so that state is left out.", "These further numbers aren't settled. A state at a charge of 0 isn't counted, since some of the charge is in a band. If it is counted, then by HSE06's own states, at +1, 0, −1, −2 and −3, (+1/0) lies 0.14 eV above the valence-band top, and (0/−1) lies 0.17 eV above the valence-band top. The energy of so spread a hole depends on the cell. At its one k-point, the perfect crystal's highest filled level lies 0.11 eV below the valence-band top, and the hole gains up to 0.10 eV by exchange with itself.", "The study in r²SCAN has these doubts, which the hybrid hasn't tested. Two or more of the vacancy's holes can bond the anions around it in many ways, and the search began from few of those. In our tests on cations' vacancies a wider one lowered some states by over 1 eV, and changed the stable charges of 25 of 38, mostly by adding a positive one low in the gap. So at the charges that hold that many holes the energy may be too high, and a stable charge or a level may be missing or wrong. A separate search, for the crystal's doping limits, found this defect lower, with a formation energy at the valence-band top of 2.29 eV at a charge of +2, though perhaps on another site. So a stable charge or a level may be missing or wrong here.", "A charge of 0 came out stable in r²SCAN, and here its energy is only an estimate, so the level that skips it may be false.", "The remaining notes are on the crystal's structure and ground state.", "The crystal lies 14 meV per atom above another structure of this formula, a measured one (COD 1540925) in space group Pnnm."], "on_the_method": {"known_error": "This sort of defect wasn't checked systematically, but donors' levels deeper than 0.1 eV were 0.3 eV from measured ones on average, and anion vacancies' 0.5 eV."}}, "run_times": {"this_property": ["Our DFT code, r²SCAN single point, 2 runs (4 atoms): 6 s (100 k-points) and 9 s (432 k-points) on 4 vCPUs (AMD EPYC).", "Our DFT code, r²SCAN single point with band energies, 2 runs (4 atoms, 100 k-points): 6 s (bands at 3 k-points) and 9 s (bands at 82 k-points) on 4 vCPUs (AMD EPYC).", "Our DFT code, HSE06 single point with band energies (4 atoms, 196 k-points, bands at 1 k-point): 36 s on 16 vCPUs (AMD EPYC).", "Our DFT code, r²SCAN single point with band energies (4 atoms, 256 k-points, bands at 4 k-points): 6 s on 4 vCPUs (AMD EPYC).", "Our DFT code, r²SCAN DFPT Γ-point phonons, permittivity and Born charges with their ground state (4 atoms, 256 k-points, 1,372-point k-mesh for the density and further k-points of its own for the field's response): 35 s on 16 vCPUs (AMD EPYC).", "pydefect, finite-size charge corrections, 28 runs: 2 to 4 s each on 4 vCPUs, summing to 65 s.", "Its runs, timed or not, include those on the perfect crystal, and the semilocal search for the defect's structures."]}}